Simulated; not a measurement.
{"formula": "Mg6TiO8", "space_group": "Fm-3m", "property": "point defect", "of": {"defect": "Ti vacancy"}, "method": {"name": "HSE06 supercell at one k-point, with the atoms held where r²SCAN left them after a search in PBEsol, and corrected for its size", "program": "VASP 6.6.1, with our DFT code for the band gap and the permittivities, and pydefect 0.10.1 for the correction", "known_error": "This sort of defect wasn't checked systematically, but donors' levels deeper than 0.1 eV were 0.3 eV from measured ones on average, and anion vacancies' 0.5 eV; it binds localised holes less deeply than our study in r²SCAN, by up to 2 eV in the widest gaps."}, "notes": ["At a charge of −2 or above, the vacancy's holes can bond the anions around it in many ways. So further starting structures brought those anions together, or moved one towards the empty site. The most promising new structures, if any, were also relaxed in r²SCAN, and count where it finds them clearly lower. A still lower one isn't ruled out.", "Each charge's spin was chosen at a k-point that splits degenerate levels, and in PBEsol unless another came close there, so a higher one may be the true one.", "In such a compound of Ti, HSE06's gap may be too wide as well as too narrow, and the levels' depths err with it.", "The remaining notes are on the crystal's structure and ground state.", "In a wide-gap oxide of Ti, V, Nb, Ta, Mo or W, the gap in r²SCAN is typically 0 to 15% below the measured edge of absorption, by our tests."], "structure": {"cell": {"a": 8.427}, "sites": [["Mg", "24d", 0, 0.25, 0.25], ["Ti", "4a", 0, 0, 0], ["O", "8c", 0.25, 0.25, 0.25], ["O", "24e", 0.2319, 0, 0]], "relaxed_in": "r²SCAN", "starting_structure": "a calculated one, made by putting other elements into a structure from the Materials Project or the Crystallography Open Database and relaxing it with the learned potential PET-OMat"}, "values": {"host_band_gap_eV": 5.47, "stable_charges": null, "transition_levels": [{"charges": "+1/0", "above_valence_band_eV": null, "below_conduction_band_eV": null}, {"charges": "0/-1", "above_valence_band_eV": null, "below_conduction_band_eV": null}, {"charges": "-1/-2", "above_valence_band_eV": null, "below_conduction_band_eV": null}, {"charges": "-2/-3", "above_valence_band_eV": null, "below_conduction_band_eV": null}, {"charges": "-3/-4", "above_valence_band_eV": 3.26, "below_conduction_band_eV": 2.21}]}, "ground_state": {"method": "r²SCAN", "program": "our DFT code", "energy_above_hull_meV_per_atom": 32, "magnetic_order": "none"}, "notes_on_the_results": {"notes": ["Charges from +2 to −4 were calculated, in a supercell of 90 atoms whose images lie 10.3 Å apart. There, at one mean-value k-point, away from Γ, VASP relaxed 50 defect structures with PBEsol, and then, with r²SCAN, the best at each charge that the defect held. A relaxation stops, often at its first step in the second functional, once it is predicted to gain under 4 meV more in the first or 8 meV in the second, and that gain is counted. One that runs out of steps may have up to 50 meV left. The size correction (after Kumagai and Oba) uses a static permittivity of 11.9.", "VASP then ran HSE06 on seven of the defect's structures and on the perfect cell, with the atoms held. Those are the states that were stable in r²SCAN or might become so, and the hybrid hasn't tested any other charge. The valence-band top is the perfect cell's highest level, moved by r²SCAN's step from its k-point to the true top, and the gap of 5.5 eV is HSE06's by our DFT code.", "The study in r²SCAN has these doubts. At a charge of −2 the second hole comes out 1.14 eV less deep than the first, but from plain r²SCAN, which tends to spread such carriers. So that charge may well lie lower, and its energy and levels aren't settled. That charge may be the lowest in mid-gap, so the energy there isn't settled. With the Fermi level at the conduction-band bottom, Mg on Ti's site and a distant vacancy of Mg together cost 3.6 eV less, so there this vacancy may turn into such a pair. By this method a hole also traps itself in the perfect crystal, by 0.58 eV, so no more than the rest of its depth binds it to the defect. Whether a charge more positive than −2 is stable isn't known, since that turns on an energy that this method can't give. The hybrid ran only on its structures, so a level beside a charge of −2 isn't settled here either.", "As the Fermi level rises through the gap, the defect's charge seems to go from +1 to 0, then −1, then −2, then −3, then −4. (+1/0) isn't settled, and came out 1.49 eV above the valence-band top and 3.97 eV below the conduction-band bottom. (0/−1) isn't settled, and came out 2.05 eV above the valence-band top and 3.42 eV below the conduction-band bottom. (−1/−2) isn't settled, and came out 2.41 eV above the valence-band top and 3.06 eV below the conduction-band bottom. (−2/−3) isn't settled, and came out 2.60 eV above the valence-band top and 2.87 eV below the conduction-band bottom. (−3/−4) lies 3.26 eV above the valence-band top and 2.21 eV below the conduction-band bottom.", "Counting from the valence-band top, the study from r²SCAN's energies, in the same gap, has (+1/0) at 1.32 eV; (0/−1) at 1.89 eV; (−1/−2) at 2.35 eV; (−2/−3) unsettled at 2.75 eV; (−3/−4) at 3.88 eV. That study's energy at a charge of −3 isn't plain r²SCAN's, whose self-interaction tends to spread a carrier. The trapped hole's energy is taken from its orbital, as calculated in the same structure without that carrier. Not all of that study's levels are settled.", "At a charge of −4, its 6 nearest O (at first 1.95 Å away) move about 0.25 Å outwards. At a charge of −3, with one unpaired electron and 76% of the atoms' spin on one O, its 6 nearest O (at first 1.95 Å away) move about 0.2 Å outwards. At a charge of −2, with two unpaired electrons and 92% of the atoms' spin on six O, its 6 nearest O (at first 1.95 Å away) move about 0.2 Å outwards. At a charge of −1, with three unpaired electrons and 92% of the atoms' spin on six O, its 6 nearest O (at first 1.95 Å away) move about 0.15 Å outwards. At a charge of 0, with four unpaired electrons and 93% of the atoms' spin on six O, its 6 nearest O (at first 1.95 Å away) move about 0.1 Å outwards.", "With self-interaction taken out, the study in r²SCAN traps a hole 3.88 eV from the valence-band top, at a charge of −3. Methods can differ by half an eV or more on such a carrier, even on one structure."]}, "run_times": {"this_property": ["Our DFT code, r²SCAN single point (15 atoms, 4×4×4 k-mesh): 7 s on 4 vCPUs (AMD EPYC).", "Our DFT code, HSE06 single point with band energies (15 atoms, 4×4×4 k-mesh, bands at 1 k-point): 16 s on 16 vCPUs (AMD EPYC).", "Our DFT code, r²SCAN single point with band energies (15 atoms, 5×5×5 k-mesh, bands at 4 k-points): 6 s on 4 vCPUs (AMD EPYC).", "Our DFT code, r²SCAN DFPT Γ-point phonons, permittivity and Born charges with their ground state (15 atoms, 4×4×4 k-mesh, further k-points of its own for the field's response): 20 s on 16 vCPUs (AMD EPYC).", "pydefect, finite-size charge corrections, 60 runs: 2 to 3 s each on 4 vCPUs, summing to 2.3 min.", "Its runs, timed or not, include those on the perfect crystal, and the semilocal search for the defect's structures."]}}